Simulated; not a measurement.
{"formula": "V2PdPt", "space_group": "P4/mmm", "property": "magnetocrystalline anisotropy and orbital moments", "method": {"name": "r²SCAN with spin–orbit coupling, in the projected form, by second variation, summed by tetrahedra, without the spins' canting", "program": "dft", "known_error": "On 20 ferromagnetic metals in our tests, given their measured structures and orders, it had the measured easy direction for 16 and the anisotropy constant within a factor of two for 10, but another order can reverse its sign. r²SCAN has no unique form for spins that can tilt. On 60 random magnets with small cells, in the DFT code but with smearing, older PAW data and coarser k-meshes, the spin–orbit part in its multicollinear form, which we trust less, differed from the projected form's by a median of 21%, and had the other sign for 6."}, "notes": ["In the calculated order, spins are opposed in all of the V–V pairs at 2.71 Å and in none at 3.83 Å. The real crystal's pattern can be another.", "With so heavy an element, second variation can be a third off a self-consistent result.", "The anisotropy is for 0 K, and includes the dipolar energy. We haven't tested the orbital moments against measurements.", "The remaining notes are on the crystal's structure and ground state.", "r²SCAN can give a metal moments that are too large, or that the real one lacks, and can choose the wrong order."], "values": {"anisotropy_constant_MJ_per_m3": -1.53, "anisotropy_energy_meV_per_magnetic_atom": -0.27, "easy_plane_at_right_angles_to": "c", "direction_is_clear_of_the_k_point_error": true, "orbital_moments_μB": {"spins along c": {"V": -0.009}, "spins along a": {"V": -0.003}}}, "structure": {"cell": {"a": 3.834, "c": 3.865}, "sites": [["V", "2e", 0, 0.5, 0.5], ["Pd", "1a", 0, 0, 0], ["Pt", "1c", 0.5, 0.5, 0]], "relaxed_in": "r²SCAN", "starting_structure": "a calculated one from the Alexandria database"}, "ground_state": {"method": "r²SCAN", "program": "dft", "energy_above_hull_meV_per_atom": 59, "magnetic_order": "antiferromagnetic"}, "notes_on_the_results": {"notes": ["Spin–orbit coupling is added to the collinear state by second variation. In r²SCAN the spin moments within atomic spheres are V ±1.24 μB.", "The spins lie in the plane at right angles to c. Along c they cost 0.271 meV per magnetic atom more, so K = −1.53 MJ/m³, to within about 0.07 from the k-points and how they are summed.", "In meV per magnetic atom, the energy along a less that along c is made of −0.283 from spin–orbit coupling in second variation with smearing, +0.001 from removing the smearing and +0.011 from the dipolar fields between the atoms (without a sample's shape). Half the change in each element's spin–orbit energy is V +0.024, Pd −0.021, Pt −0.308. That splits what two elements cause together equally between them, and would add up to the first part if second order were exact.", "Orbital moments are means over a site's atoms, projected on orthogonalised (Löwdin) atomic orbitals, in second variation, and positive where parallel to the atom's spin.", "The dipolar part is summed over the spin density of the run without spin–orbit coupling. It leaves out each atom's field on itself, taking an atom to be all the points that lie nearest to it.", "In its projected form, r²SCAN sees the spin density only along the direction that is being tested, so a tilt of the spins away from that direction has no exchange field. Symmetry lets the spins cant when they lie along some of these directions. The projected form leaves out the energy of that canting, which can exceed the whole anisotropy, and reverse its sign.", "The finest k-mesh has 18,522 points. The directions' energies are summed on it by tetrahedra, which have no smearing but converge more slowly with the k-mesh. The density, the spin and orbital moments and the elements' shares have a Gaussian smearing of 0.1 eV. The PAW data and the cutoff, of 627 eV, are the defaults of the DFT code."]}, "run_times": {"this_property": ["r²SCAN single point (4 atoms, 686 k-points, spin-polarised): 16 s on 4 vCPUs (Intel Xeon).", "NumPy and SciPy, dipolar sum over the spin density: 2 s on 4 vCPUs (Intel Xeon).", "r²SCAN single point with force-theorem magnetic anisotropy, continued from the converged state, 2 runs (4 atoms, 686 k-points, spin-polarised): 2.1 min (5,488-point k-mesh for the non-self-consistent bands) and 4.9 min (18,522-point k-mesh for the non-self-consistent bands) on 4 vCPUs (Intel Xeon).", "Together these used 29 vCPU-minutes."]}}